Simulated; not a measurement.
{"formula": "SnVO(PO4)", "space_group": "P-1", "property": "Mössbauer parameters", "of": {"nucleus": "119Sn"}, "method": {"name": "r²SCAN", "program": "dft", "known_error": "In our tests its isomer shifts missed 27 measured ones by 0.12 mm/s on average, and its splittings were typically a quarter off, and too large for tin(II)."}, "notes": ["The parameters are for atoms at rest. They are calculated without the U, on the structure and in the magnetic order that r²SCAN+U gave. The splitting has the sign of eQVzz, for the excited nucleus's tabulated quadrupole moment Q of −132 mb (Stone, IAEA, INDC(NDS)-0833, 2021).", "The hyperfine field rests on the calculated magnetic order, leaves out its orbital and dipolar parts, and isn't given as a value. At Sb in Pd₂MnSb it was 15% too large (Phys. Rev. C 13, OSTI 7362589).", "The isomer shift is against CaSnO₃ or SnO₂, from the density at the nucleus by a straight line that is fitted to measured shifts. How well it ranks similar crystals hasn't been tested.", "Spin–orbit coupling is left out, which can move the gradients at and beside Sn. In our tests it moved some heavy elements' by next to nothing, and Bi's in Bi₂Se₃ by over half.", "The gradients are those of the magnetic state, whose order, uneven filling of the orbitals or slight distortion can give a site a gradient or an asymmetry that the structure's symmetry forbids.", "The remaining notes are on the crystal's structure and ground state.", "In our tests on oxides, the gap in r²SCAN with a U missed measured ones by 0.5 eV on average, and was about as often too wide as too narrow.", "r²SCAN+U can choose the wrong magnetic order, or give one to a crystal that really has none."], "caution": "The crystal's structure or ground state is in some doubt; see the notes after the results.", "structure": {"cell": {"a": 5.269, "b": 6.575, "c": 6.868, "alpha": 112.88, "beta": 107.64, "gamma": 95.55}, "sites": [["Sn", "2i", 0.099, 0.2779, 0.0305], ["V", "2i", 0.3414, 0.8649, 0.741], ["P", "2i", 0.3249, 0.3074, 0.6037], ["O", "2i", 0.0695, 0.2632, 0.3957], ["O", "2i", 0.2635, 0.1661, 0.7259], ["O", "2i", 0.2774, 1.0031, 0.0377], ["O", "2i", 0.4079, 0.5639, 0.771], ["O", "2i", 0.4353, 0.7575, 0.4695]], "relaxed_in": "r²SCAN+U (U = 1 eV on V)", "starting_structure": "a calculated one from the Materials Project"}, "values": {"sites": {"Sn": {"isomer_shift_mm_per_s": 3.7, "quadrupole_splitting_mm_per_s": 2.43, "Vzz_1e21_V_per_m2": -28.4, "asymmetry": 0.43, "Vzz_axis": "towards a neighbouring O", "contact_hyperfine_field_T": null}}}, "ground_state": {"method": "r²SCAN+U", "program": "dft", "energy_above_hull_meV_per_atom": 0, "magnetic_order": "antiferromagnetic", "kind_of_order_is_decided_in_this_method": false}, "notes_on_the_results": {"notes": ["At Sn the calculation gives a contact hyperfine field of size 0.5 T.", "By Löwdin's projections, Sn's valence shell holds 1.75 s and 1.28 p electrons, of which the p orbital along the axis of Vzz holds 0.59 electrons, and the two across it 0.35 each on average. These counts move charge from anions to cations, so they compare only between sites with like neighbours, and to about 0.03 electron. They can explain a change of tens of percent in a gradient, but no smaller one. In a few test crystals an s electron was worth about +3.6 mm/s of shift, and a p electron −0.4.", "The remaining notes are on the crystal's structure and ground state.", "The magnetic order is undecided, since the lowest states are too close to rank with confidence.", "The gap depends on the order: in r²SCAN+U and on the same k-points, another state, with a net moment of 2.0 μB per formula unit, has a gap that is 0.32 eV narrower.", "The electrons with a U may settle in several states, and this is the lowest that a search found in this cell."]}, "run_times": {"this_property": ["r²SCAN single point, 3 runs (16 atoms, spin-polarised): from 21 s (48 k-points) to 56 s (210 k-points) on 16 vCPUs, summing to 1.9 min.", "r²SCAN single point with electric field gradients (16 atoms, 210 k-points, spin-polarised): 46 s on 16 vCPUs (AMD EPYC).", "Together these used 43 vCPU-minutes."]}}